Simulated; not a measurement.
{"formula": "Rh2PdZn9", "space_group": "P4/mmm", "property": "plasma frequency and Fermi velocity", "method": {"name": "r²SCAN", "program": "The DFT code and BoltzTraP2 26.3.1", "known_error": "In our tests on 28 metals, its plasma frequencies missed the measured ones by 13% in the median and were mostly too high, most of all in the magnets Fe and FeSn, at 1.7 and 2.6 times the measured."}, "notes": ["BoltzTraP2 interpolated the bands from 774 irreducible k-points. The sums over the Fermi surface are at 300 K, without spin–orbit coupling. The plasma frequency is Drude's, unscreened. All electrons are taken to have one mean free path λ, which isn't calculated. Correlations that make electrons heavier are left out."], "structure": {"cell": {"a": 3.77, "c": 11.479}, "sites": [["Rh", "2g", 0, 0, 0.339], ["Pd", "1a", 0, 0, 0], ["Zn", "1c", 0.5, 0.5, 0], ["Zn", "2e", 0, 0.5, 0.5], ["Zn", "2h", 0.5, 0.5, 0.3318], ["Zn", "4i", 0, 0.5, 0.1701]], "relaxed_in": "r²SCAN", "starting_structure": "a calculated one from the Alexandria database"}, "values": {"plasma_frequency_eV": 5.77, "rms_fermi_velocity_1e5_m_per_s": 7.09, "resistivity_times_mean_free_path_1e-16_ohm_m2": 11.0, "lowest_plasma_frequency_eV": 5.06, "highest_plasma_frequency_eV": 6.09, "resistivity_times_mean_free_path_along_best_axis_1e-16_ohm_m2": 9.92, "resistivity_times_mean_free_path_along_worst_axis_1e-16_ohm_m2": 13.9}, "ground_state": {"method": "r²SCAN", "program": "dft", "energy_above_hull_meV_per_atom": 24, "magnetic_order": "none"}, "notes_on_the_results": {"notes": ["The plasma frequency is 6.09 eV in the ab plane and 5.06 along c, with a root mean square of 5.77. On their own k-mesh, these sums have 0.34 states per eV and atom at the Fermi level.", "The resistivity times λ is 9.92 × 10⁻¹⁶ Ω m² in the ab plane and 13.9 along c, with a harmonic mean of 11.0."]}, "run_times": {"this_property": ["r²SCAN single point with band energies (12 atoms, 288 k-points, bands at 56 k-points): 23 s on 4 vCPUs (AMD EPYC).", "r²SCAN single point with band energies, 6 runs (12 atoms, 288 k-points): from 12 s (bands at 140 k-points) to 24 s (bands at 774 k-points) on 16 vCPUs (AMD EPYC), summing to 2.0 min.", "BoltzTraP2, band interpolation and Boltzmann transport, 4 runs (12 atoms): from 9 s (7 bands, 56 irreducible k-points) to 12 s (8 bands, 774 irreducible k-points) on 4 vCPUs (AMD EPYC), summing to 42 s.", "Together these used 37 vCPU-minutes."]}}